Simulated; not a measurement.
{"formula": "V4MnAl", "space_group": "C2/m", "property": "Bader charges", "method": {"name": "r²SCAN, with Bader's analysis of the density", "program": "our DFT code", "known_error": "In our tests on over 100 crystals, our DFT code's and VASP's mean charges of an element differed by 0.01 e in the median, and by about 0.3 e at most, in perchlorates, where our DFT code's match a calculation with all the electrons."}, "notes": ["Sites are numbered by element in the order of the structure's list, and are given only where an element's atoms differ by 0.05 e or more.", "A Bader charge is not an oxidation state: in a salt it's usually smaller, and in an alloy it also counts how the atoms share the space.", "Our own script averages the atoms' charges, and gives any maximum of the density on a bond between two like atoms of a non-metal or metalloid to those atoms.", "Electrons between the atoms, as in an electride, count as an atom's unless the density has a maximum there.", "The remaining notes are on the crystal's structure and ground state.", "r²SCAN can give a metal moments that are too large, or that the real one lacks, and can choose the wrong order."], "values": {"mean_charges_e": {"V": 0.2, "Mn": -0.92, "Al": 0.11}, "charges_of_unlike_sites_e": {"V1": 0.11, "V2": 0.29}, "mean_basin_volumes_Å3": {"V": 13.0, "Mn": 16.1, "Al": 12.9}}, "structure": {"cell": {"a": 8.988, "b": 4.211, "c": 5.214, "beta": 124.98}, "sites": [["V", "4i", 0.3212, 0, 0.1526], ["V", "4i", 0.3396, 0, 0.658], ["Mn", "2a", 0, 0, 0], ["Al", "2c", 0, 0, 0.5]], "relaxed_in": "r²SCAN", "starting_structure": "a calculated one from the Alexandria database"}, "ground_state": {"method": "r²SCAN", "program": "our DFT code", "energy_above_hull_meV_per_atom": 119, "magnetic_order": "antiferromagnetic"}, "run_times": {"this_property": ["Our DFT code, r²SCAN single point with Bader charges (12 atoms, 576 k-points, spin-polarised): 36 s on 16 vCPUs (AMD EPYC)."]}}